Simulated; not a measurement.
{"formula": "RbPbGaTe3", "space_group": "Cmcm", "property": "Bader charges", "method": {"name": "r²SCAN+rVV10, with Bader's analysis of the density", "program": "our DFT code", "known_error": "In our tests on over 100 crystals, our DFT code's and VASP's mean charges of an element differed by 0.01 e in the median, and by about 0.3 e at most, in perchlorates, where our DFT code's match a calculation with all the electrons."}, "notes": ["A Bader charge is not an oxidation state: in a salt it's usually smaller, and in an alloy it also counts how the atoms share the space.", "Our own script averages the atoms' charges, and gives any maximum of the density on a bond between two like atoms of a non-metal or metalloid to those atoms.", "The values leave out spin–orbit coupling.", "The remaining notes are on the crystal's structure and ground state.", "The ground state's two gaps alone don't show whether spin–orbit coupling has inverted the bands.", "Without spin–orbit coupling, the gap in r²SCAN+rVV10 of a compound of Pb, Bi or Po can be far wider than the real one, as it is in PbTe and Bi₂Te₃.", "With spin–orbit coupling a gap in r²SCAN+rVV10 is usually too narrow, unless the bands are inverted, so it needn't be nearer the real one than the gap without."], "structure": {"cell": {"a": 4.455, "b": 15.937, "c": 12.18}, "sites": [["Rb", "4c", 0, 0.2612, 0.25], ["Pb", "4a", 0, 0, 0], ["Ga", "4c", 0, 0.5505, 0.25], ["Te", "4c", 0, 0.9452, 0.25], ["Te", "8f", 0, 0.3632, 0.5693]], "relaxed_in": "r²SCAN+rVV10", "starting_structure": "a calculated one from the Open Quantum Materials Database"}, "values": {"mean_charges_e": {"Rb": 0.8, "Pb": 0.78, "Ga": 0.65, "Te": -0.74}, "mean_basin_volumes_Å3": {"Rb": 29.9, "Pb": 26.4, "Ga": 18.2, "Te": 47.3}}, "ground_state": {"method": "r²SCAN+rVV10", "program": "our DFT code", "energy_above_hull_meV_per_atom": 33, "magnetic_order": "none"}, "run_times": {"this_property": ["Our DFT code, r²SCAN+rVV10 single point with Bader charges (12 atoms, 96 k-points): 62 s on 4 vCPUs (Intel Xeon)."]}}